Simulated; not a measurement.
{"formula": "Ca2Mg2As3", "space_group": "C2/m", "property": "orbital make-up of the electronic states", "method": {"name": "r²SCAN, with Löwdin's projections of the states", "program": "our DFT code", "known_error": "In our tests on 61 crystals, our DFT code and VASP agreed within 0.05 eV on a centre and 1 point on a share nine times in ten, but another choice of orbitals often changes a share by 10 to 60% of itself, and typically moves a centre by 0.1 eV, or by 0.3 for an early metal's d and 0.7 for a metal's p."}, "notes": ["Our DFT code projects the states on free atoms' orbitals, made orthogonal by Löwdin's method, and our own script averages over energy, so counts and shares are approximate.", "A shell's centre is the mean energy of the middle 80% of its filled states, over all its element's atoms, and its marks are the means around their 10% and 90% points. Its count includes its share of the bonds, so a formally empty shell has one too.", "Energies are from the valence-band top, and states are counted down to −17 eV. A shell may have gaps between its marks, so its centre is a mean and needn't be a level. Weight in a distant band can pull a mark far out, and the centre too.", "The shares of the highest filled and the lowest empty state are means over any states that are degenerate with them. Those within 0.3 eV can differ, since a flatter band nearby can outweigh that state.", "The rest of the states lies in shells that aren't named, such as most elements' outer s, or in no orbital, as between the atoms. Most metals' empty p shells aren't projected on, so their neighbours' counts and shares take in part of that weight.", "The empty d shell of Ca is projected on for the shares, and not for the counts.", "The d shell of Ca is wide enough to take in part of the neighbours' states, so its weight in the filled states can be too high."], "values": {"filled_shells": {"As 4s": {"electrons_per_atom": 1.8, "centre_eV": -10.47, "lower_mark_eV": -11.8, "upper_mark_eV": -8.1}, "As 4p": {"electrons_per_atom": 4.8, "centre_eV": -2.35, "lower_mark_eV": -4.1, "upper_mark_eV": -1.0}}, "shares_within_0.3_eV_of_the_valence_band_top_percent": {"As 4p": 82, "Ca 3d": 15, "the rest": 3}, "shares_within_0.3_eV_of_the_conduction_band_bottom_percent": {"As 4p": 38, "Ca 3d": 37, "As 4s": 7, "the rest": 18}, "shares_of_the_highest_filled_state_percent": {"As 4p": 87, "Ca 3d": 10, "the rest": 3}, "shares_of_the_lowest_empty_state_percent": {"Ca 3d": 45, "As 4p": 32, "As 4s": 4, "the rest": 19}}, "structure": {"cell": {"a": 15.812, "b": 4.328, "c": 11.949, "beta": 125.87}, "sites": [["Ca", "4i", 0.1178, 0, 0.4683], ["Ca", "4i", 0.2314, 0, 0.8289], ["Mg", "4i", 0.0876, 0, 0.1591], ["Mg", "4i", 0.4527, 0, 0.1828], ["As", "4i", 0.1261, 0, 0.9732], ["As", "4i", 0.3456, 0, 0.6874], ["As", "4i", 0.4174, 0, 0.3791]], "relaxed_in": "r²SCAN", "starting_structure": "a calculated one from the Alexandria database"}, "ground_state": {"method": "r²SCAN", "program": "our DFT code", "energy_above_hull_meV_per_atom": 45, "magnetic_order": "none"}, "notes_on_the_results": {"notes": ["The remaining notes are on the crystal's structure and ground state.", "At its size, the gap in r²SCAN is typically 20 to 40% too narrow, by our tests, and can be under half the real one."]}, "run_times": {"this_property": ["Our DFT code, r²SCAN single point with density of states, 2 runs (14 atoms, 7×7×7 k-mesh, 14×14×14 k-mesh for the density of states): 2.2 min each on 16 vCPUs (AMD EPYC).", "Of these, the runs added for the analysis of the shells (methods run: r²SCAN) used 35 vCPU-minutes.", "Of these, the runs added for the analysis of the band edges (methods run: r²SCAN) used 35 vCPU-minutes.", "A calculation may also rest on runs that weren't added for it."]}}